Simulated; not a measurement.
{"formula": "C8H2I3NO4Pb", "space_group": "P3_1", "property": "refractive index and optical absorption", "method": {"name": "r²SCAN+rVV10 by independent particles, moved to HSE06's gap, without excitons, local fields, phonons or spin–orbit coupling", "program": "dft", "known_error": "In our tests on 54 crystals with direct gaps over 1.2 eV, it missed the refractive index measured below the gap by 3% on average, while Abbe numbers were about a quarter too high, and absorption near the edge was often only half the measured."}, "notes": ["The onsets share the error of HSE06's gap. In our tests on 150 semiconductors to which it gave 1 to 4 eV, HSE06 missed the measured gap by 0.3 eV on average, and was up to about 1 eV too narrow in ionic ones.", "If this is a halide perovskite, its gap with the coupling is far too narrow: in our tests by 0.5 eV with germanium, and in static cubic cells by 1.1 to 2.1 with tin and 1.5 with lead.", "The remaining notes are on the crystal's structure and ground state.", "The gap in r²SCAN+rVV10 is typically 20 to 30% too narrow, by our tests."], "structure": {"cell": {"a": 9.342, "c": 12.066}, "sites": [["Pb", "3a", 0.0433, 0.1456, -0.0039], ["C", "3a", 0.1941, 0.0583, 0.2384], ["C", "3a", 0.3744, 0.1765, 0.217], ["C", "3a", 0.3947, 0.2165, 0.866], ["C", "3a", 0.4286, 0.344, 0.2042], ["C", "3a", 0.4907, 0.1249, 0.2128], ["C", "3a", 0.5383, 0.1336, 0.5202], ["C", "3a", 0.5787, 0.3412, 0.8673], ["C", "3a", 0.5962, 0.3045, 0.5233], ["O", "3a", 0.088, 0.0238, 0.1633], ["O", "3a", 0.1535, 0.0006, 0.3349], ["O", "3a", 0.3239, 0.1737, 0.958], ["O", "3a", 0.3312, 0.1704, 0.7717], ["N", "3a", 0.3726, 0.0205, 0.5049], ["H", "3a", 0.0937, 0.4455, 0.8179], ["H", "3a", 0.3139, 0.0549, 0.4485], ["I", "3a", 0.1296, 0.5418, 0.5507], ["I", "3a", 0.1702, 0.7469, 0.882], ["I", "3a", 0.42, 0.3817, 0.5166]], "relaxed_in": "r²SCAN+rVV10", "starting_structure": "a measured one from the Crystallography Open Database"}, "values": {"refractive_index_at_long_wavelengths": 2.05, "electronic_permittivity": 4.21, "refractive_index_at_589_nm": 2.13, "refractive_index_at_589_nm_by_polarisation": {"across c": 2.25, "along c": 1.88}, "birefringence_at_long_wavelengths": 0.309, "birefringence_at_589_nm": 0.361, "abbe_number": 18, "onset_of_direct_absorption_at_1_per_μm_eV": 3.61, "onset_above_band_gap_eV": 0.36, "onset_of_direct_absorption_at_10_per_μm_eV": 4.11, "direct_absorption_at_589_nm_per_μm": 0, "efficiency_of_an_ideal_solar_cell_0.5_μm_thick_by_direct_absorption_percent": 1.1}, "ground_state": {"method": "r²SCAN+rVV10", "program": "dft", "energy_above_hull_meV_per_atom": 302, "magnetic_order": "none"}, "notes_on_the_results": {"notes": ["Every transition is moved up by 0.76 eV, which makes the least direct gap 3.25 eV, as in HSE06. That is also its band gap.", "The transition across r²SCAN+rVV10's least direct gap, at A, is forbidden or nearly so: its Kane energy 2|p|²/m is under 0.01 eV. The first transition at that point whose mean Kane energy is 1 eV or more lies 1.48 eV higher.", "Direct absorption that is under 1 per μm, but can still matter in a thick piece, begins at the least direct gap of 3.25 eV.", "The polarisations' onsets lie close together: their spread, from where one reaches 1 per μm to where all do, is 0.06 eV.", "Up to 10 eV, the mean ε₂, smoothed by 0.1 eV, has peaks of 5.7 at 5.1 eV, 4.5 at 6.5 eV and 6.4 at 7.5 eV.", "Local fields, which are strong in a molecule or a molecular ion, would lower the index most along its bonds, and can halve the birefringence, though they hardly changed a carbonate's. If p, d or f levels of Pb and I form a band edge, spin–orbit coupling mixes them, which can brighten a weak or forbidden transition, though not one that parity forbids."]}, "run_times": {"this_property": ["HSE06 single point with band energies (57 atoms, 12 k-points, bands at 2 k-points): 73 s on 32 vCPUs (AMD EPYC).", "r²SCAN+rVV10 single point with independent-particle optics (57 atoms, 18 k-points, 378 bands, k·p interpolation between the k-points): 57 s on 16 vCPUs (AMD EPYC).", "r²SCAN+rVV10 single point with independent-particle optics (57 atoms, 18 k-points, 1 k-point for the optics, 84 empty bands): 47 s on 16 vCPUs (AMD EPYC).", "Together these used 67 vCPU-minutes."]}}